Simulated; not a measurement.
{"formula": "PdSnS", "space_group": "P2_13", "property": "electronic permittivity and Born charges", "method": {"name": "HSE06 perturbation theory, with the ions held, on the structure from r²SCAN", "program": "dft", "known_error": "In our tests of HSE06 on 19 crystals without moments, the electronic permittivity was typically 2% from the measured one, and at worst 35% too low."}, "notes": ["The structure's stability wasn't tested in HSE06.", "The values leave out spin–orbit coupling."], "caution": "Some of these results are doubtful; see the notes after them.", "values": {"electronic_permittivity": null, "refractive_index": null, "principal_refractive_indices": null, "birefringence": null, "reflectance_below_the_gap": null, "electronic_polarisability_Å3_per_formula_unit": null, "electronic_permittivity_tensor": null, "born_charges_e": null}, "structure": {"cell": {"a": 6.172}, "sites": [["Pd", "4a", 0.0109, 0.0109, 0.0109], ["Sn", "4a", 0.3845, 0.3845, 0.3845], ["S", "4a", 0.6215, 0.6215, 0.6215]], "relaxed_in": "r²SCAN", "starting_structure": "a calculated one, made by putting other elements into a structure from the Materials Project or the Crystallography Open Database and relaxing it with the learned potential PET-OMat"}, "ground_state": {"method": "r²SCAN", "program": "dft", "energy_above_hull_meV_per_atom": 0, "magnetic_order": "none"}, "notes_on_the_results": {"notes": ["The numbers that follow are only as calculated, and are too unsure to count as results. The response to a field didn't converge with the k-points of our usual mesh, and no finer one was run.", "Electronic permittivity ε∞, with the ions held: 21.96. Well below the gap and above the vibrations, the mean gives a refractive index of 4.686.", "Born charges in e, as means over directions: Pd −1.81 (principal values −3.44, −1.00 and −1.00), Sn +4.41, S −2.59 (principal values −3.08, −3.08 and −1.61).", "Where the gap without exact exchange is narrow or closed, as it is here, HSE06's electronic permittivity can be far off.", "The remaining notes are on the crystal's structure and ground state.", "Learned potentials relaxed some other structures of this formula and put them higher, and DFT didn't calculate them, so one may still be lower.", "In r²SCAN, a gap as narrow as this crystal's is often half the real one, or less."]}, "run_times": {"this_property": ["HSE06 single point (12 atoms, 32 k-points): 18 s on 16 vCPUs (AMD EPYC).", "HSE06 DFPT permittivity and Born charges with their ground state (12 atoms, 32 k-points): 5.3 min on 16 vCPUs (AMD EPYC).", "Together these used 89 vCPU-minutes."]}}